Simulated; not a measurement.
{"step": "CH3N* → CH3* + N*", "face": "θ-CuAl₂(101)", "about": "Part of a network of reactions for the thermal atomic layer deposition of CuAl2 on itself. The slab was cut from the crystal at rev-vdW-DF2's lattice (a = 6.044, c = 4.870 Å), and is 6.3 Å thick, with its lowest 42% of atoms held and Al and Cu outermost. In rev-vdW-DF2 its surface energy is 20% above that of the lowest face that was tried, (001), at chemical potentials midway between those of the film's equilibria with its two neighbouring solids. In rev-vdW-DF2's tests of this slab with Cl, CO and an adatom, a finer k-mesh than the energies' moved an energy of adsorption by up to 0.03 eV (2.5%), a wider cell (where the site was the same) by 0.01 eV (1.1%), and more held layers by 0.11 eV (10.4%), where the percentages are of those energies' mean size. By rev-vdW-DF2's static energies this ending would take up more Al even at the film's Al-poor limit, so a lone fragment here binds to a face that would probably be partly covered. The film is taken to be this form of the crystal, though it may grow in another, or be amorphous.", "method": "Plane-wave PAW DFT in our DFT code. rev-vdW-DF2 made the structures and vibrations, from starts that learned potentials proposed, and r²SCAN+rVV10, optB88-vdW and RPBE are single points on those structures. optB88-vdW is close kin to rev-vdW-DF2, so their agreement shows little, and RPBE has no dispersion, so it binds large fragments too weakly. A star marks what is adsorbed. Each fragment is alone in its cell on a clean face, where a film that grows is crowded and rough. Energies are electronic, with no zero-point energy unless they say so. The slab is Al48Cu24, with its lowest 30 atoms held, in a cell of 1.41 nm² by 22.5 Å, with a dipole correction. Its k-mesh is 2×2 shifted for structures and 3×3 shifted for energies, which are extrapolated from a Gaussian smearing of 0.2 eV. Each energy had a search for lower electronic states. rev-vdW-DF2's also tested for a magnet, and the other methods have spin only where it found one. Wavenumbers are with the slab held still, so by the reduced mass the stretch of a bond to one of its atoms is too low, by up to about half where that atom is much the lighter. Reactants and products are each at their lowest found, and apart, from runs that aren't among those timed here. Atoms count as bonded within 1.22 times the sum of their covalent radii plus 0.1 Å, and hollows of different stacking aren't told apart.", "search": "The learned potential PET-MAD began 18 scans and 40 guesses with the bonds half made, and refined the lowest, which it also tried at 24 other places. Another learned potential climbed from 32 copies of the lowest tops. DFT tried 2 of the lowest paths, and a lower one may exist. Moves between sites and conformers are taken to be faster than the step. One calculator jumped between all these structures, which is the likely cause of any warning on its trajectory's energy.", "known_errors": ["Against 15 barriers of small molecules on Ru, Rh, Ir and NiAl, derived from measurements (three are those of functionals that match molecular beams, one of them RPBE), the mean absolute error was 0.41 eV (46% of the mean size) in rev-vdW-DF2, 0.50 (55%) in r²SCAN+rVV10, 0.35 (39%) in optB88-vdW and 0.16 (18%) in RPBE. On average rev-vdW-DF2 put the 7 from the gas 0.56 eV (77%) too low, the 5 splittings on the surface 0.29 eV (31%) too low and the 3 recombinations 0.28 eV (22%) too high. In rev-vdW-DF2, 29 differences between them of over 0.2 eV (0.87 on average) were 58% off, and 86% had the right sign. So rev-vdW-DF2 missed our pass mark (0.2 eV and 25%, with differences under 50% off and 85% right in sign). RPBE met it. Trends between faces are barely tested. No measured case had a halogen, a precursor or a large ligand, or was on Mo or a silicide.", "A random 162 steps were searched again on PET-MAD alone, about three times as hard and from another seed. In rev-vdW-DF2 its top was over 0.1 eV lower (about 14% of a typical barrier) in 24, and that much higher in 11. Only 10 of the lower ones were converged saddles that lead to the products, and those were at most 0.5 eV lower.", "As a test of the program alone, VASP made r²SCAN+rVV10 single points on the same structures for 1099 steps of smaller fragments without spin. Its barriers differed from our DFT code's by a mean 0.004 eV (0.6% of their mean size), and by at most 0.03."], "outcome": "The top is a saddle that was converged on DFT's forces, with a negative curvature along its mode. DFT relaxations from its two sides gave the structures before and after it. Those could stop at 0.05 eV/Å, so either may be a shelf and no true minimum.", "top_above_the_reactants_eV": {"rev-vdW-DF2": 1.92, "r²SCAN+rVV10": 2.05, "optB88-vdW": 1.88, "RPBE": 2.2, "range": "0.32 eV, 16% of their mean size (0.17 eV without RPBE)"}, "reaction_energy_eV": {"rev-vdW-DF2": -0.41, "r²SCAN+rVV10": -0.53, "optB88-vdW": -0.51, "RPBE": -0.17, "range": "0.36 eV, 89% of their mean size (0.12 eV without RPBE)", "signs": "agree"}, "rates": {"about": "By transition-state theory, at kT/h over the highest in free energy of the top and the two sides, with no tunnelling, diffusion or count of equivalent paths. Where two fragments meet, a constant is per site, and is to be multiplied by both coverages. The adsorbate's atoms vibrate harmonically on a rigid slab, with imaginary modes and those under 50 cm⁻¹ raised to that, which understates the entropy of what is loosely bound.", "°C": [200, 300, 400], "forward": {"rev-vdW-DF2_zero_point_change_to_the_top_eV": -0.13, "rev-vdW-DF2_prefactor_over_the_top_at_300_°C_per_s": "1.4e+13", "log10_rate_constant_per_s": {"rev-vdW-DF2": [-6.1, -2.6, -0.2], "r²SCAN+rVV10": [-7.5, -3.8, -1.2], "optB88-vdW": [-5.6, -2.3, 0.1], "RPBE": [-9.0, -5.1, -2.3], "range": [3.4, 2.8, 2.4], "range_without_RPBE": [1.9, 1.5, 1.3]}}, "backward": {"rev-vdW-DF2_zero_point_change_to_the_top_eV": -0.02, "rev-vdW-DF2_prefactor_over_the_top_at_300_°C_per_s": "3.6e+12", "log10_rate_constant_per_s": {"rev-vdW-DF2": [-12.1, -7.7, -4.7], "r²SCAN+rVV10": [-14.7, -10.0, -6.6], "optB88-vdW": [-12.8, -8.3, -5.2], "RPBE": [-12.5, -8.1, -5.0], "range": [2.6, 2.3, 1.9], "range_without_RPBE": [2.6, 2.3, 1.9]}}}, "in_rev-vdW-DF2": {"apart": {"CH3N*": "N to 2 Al and 1 Cu", "CH3*": "C to 1 Al", "N*": "N to 4 Al"}, "along_the_path": {"before": {"eV_against_the_top_on_the_structures_mesh": -1.58, "parting_C1–N5_Å": 1.49, "bonded": "N to 3 Al"}, "top": {"eV_against_the_top_on_the_structures_mesh": 0.0, "parting_C1–N5_Å": 2.05, "bonded": "C to 1 Al; N to 4 Al"}, "after": {"eV_against_the_top_on_the_structures_mesh": -2.6, "parting_C1–N5_Å": 3.35, "bonded": "C to 1 Al; N to 4 Al"}}, "at_the_top": {"bonds_to_the_slab_Å": {"C1–Al(s)": [2.42], "N5–Al(s)": [1.93, 1.99, 2.01, 2.03]}, "own_bonds_Å": {"C1–H2": 1.09, "C1–H3": 1.09, "C1–H4": 1.1}, "bader_charge_e": -2.18, "bader_charges_e": {"C1": -0.18, "H2": 0.05, "H3": 0.04, "H4": 0.04, "N5": -2.12}, "work_function_eV": {"clean": 4.6, "with_it": 4.35}, "largest_move_of_a_slab_atom_Å": 0.75, "wavenumbers_cm-1": "679i 117 143 204 235 437 495 655 764 1073 1350 1379 2922 3053 3111", "structure_Å": "C1 0.00 0.00 1.80; H2 1.04 -0.34 1.77; H3 -0.15 1.00 2.21; H4 -0.69 -0.72 2.26; N5 -0.09 0.72 -0.12; Al(s) -1.14 -0.97 -0.09; Al(s) 0.86 0.18 -1.81; Al(s) -1.50 1.99 -0.41; Al(s) 1.30 2.19 -0.01"}}, "notes_on_the_results": {"doubts": ["N* moves an atom of the slab by 0.82 Å, so it doesn't simply lie on the face as that was cut.", "The minimum just after the top lies 0.29 eV below the products apart, so the way back from there is that much higher."]}, "run_times": ["a search for a fragment's poses with the learned potential PET-MAD (77 atoms): 161 s on 16 vCPUs (AMD EPYC).", "a search for a step's saddles with the learned potential PET-MAD (77 atoms): 1,191 s on 16 vCPUs (AMD EPYC).", "rev-vdW-DF2 search for a saddle and its ends in our DFT code, with the learned potential PET-MAD choosing the steps (77 atoms): 599 s on 16 vCPUs (AMD EPYC).", "rev-vdW-DF2 relaxation of a slab in our DFT code (72 atoms): 53 s on 16 vCPUs (Intel Xeon).", "rev-vdW-DF2 single point on a slab in our DFT code, with a search for lower electronic states, 3 runs (72 to 77 atoms): 18 to 353 s each on 16 vCPUs (AMD EPYC, Intel Xeon).", "r²SCAN+rVV10 single point on a slab in our DFT code, with a search for lower electronic states, 2 runs (72 to 77 atoms): 152 to 174 s each on 16 vCPUs (Intel Xeon).", "optB88-vdW single point on a slab in our DFT code, with a search for lower electronic states, 2 runs (72 to 77 atoms): 28 to 42 s each on 16 vCPUs (AMD EPYC).", "RPBE single point on a slab in our DFT code, with a search for lower electronic states, 2 runs (72 to 77 atoms): 21 to 29 s each on 16 vCPUs (AMD EPYC).", "searches for saddles and their ends with a learned potential, and not DFT (77 atoms): 32 s on one shared H100.", "rev-vdW-DF2 force constants of an adsorbate by finite differences in our DFT code (77 atoms): 512 s on 16 vCPUs (Intel Xeon)."]}